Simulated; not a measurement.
{"material": "amorphous SiO₂/largely crystalline HfO₂ with an oxide layer of 75% Ti and 25% Yb", "family": "dipole layers between amorphous silica and largely crystalline hafnia", "design": {"dopant": "Ti", "codopant": "Yb", "share": 25}, "added_cations_1e14_per_cm2": {"Ti": 5.44, "Yb": 1.81}, "method": "Learned potentials made this structure. NEP89 quenched the two films, and PET-MAD relaxed them, and then, with every mass set to 25 u, melted the middle of the stack at 5000 K, held it at 3200 K for 4.5 ps, cooled it to 1400 K in 9 ps and then to 100 K, and relaxed it. r²SCAN in VASP at 420 eV (PAW, Γ point, dipole correction) then relaxed it for up to 12 steps, towards 0.12 eV/Å. Atoms tagged 0 stayed where the potentials put them, and those tagged 2 moved as one body. A threshold shift is the vacuum step of a blank, which is the same stack with a layer of HfO₂, less this stack's. The learned potential is poor for open 4f shells, so it melted Lu in place of Yb, and only the DFT relaxation tells the two apart. There Yb is trivalent, with its 4f electrons held in the core, so their levels are left out of the gap. Our DFT code has no PAW file of Eu, Gd or Yb with 4f in the core, so VASP calculated these cells. The undoped ones are our DFT code's.", "check_against_measurements": "This method missed its check: for six elements, differences between mean shifts were 0.32 V off, where 0.25 was allowed and predicting no change gives 0.44. That supports a large change's direction, and not its size. The other quantities are unchecked. Measured with Ti alone, in other stacks: about +0.25 V for 1 nm of its oxide (Maeng et al., Applied Physics Letters 96, 082905, 2010). No measured shift was compared for Yb.", "limits": "There is no silicon channel, gate metal or fixed charge, and the layer was put at the interface by hand. The potentials have no explicit long-range electrostatics. PET-MAD's energies favour large dipoles more than r²SCAN's do, so it probably exaggerates differences between layers. The slab's free faces can set its gap. The melt's height is fixed by an assumed volume for each oxide, which the added thickness mostly repeats.", "note": "This is one small glass. Its step scatters from glass to glass by 0.6 to 1.2 V, depending on the layer, so only the mean of many is a prediction. A state's shares are of its weight inside VASP's PAW spheres, and another division would give other shares.", "zero_of_the_shifts": "The blank only adds HfO₂ to HfO₂, which should shift nothing, yet its vacuum step lies 0.26 ± 0.05 V from that of the stack with no layer, for an unknown cause. So the zero of these shifts is unsure by about that much, and those from the blank were mostly more negative than the measured ones. This layer's mean shift is negative from the blank and positive from the stack with no layer, so the calculation doesn't show which way it moves a threshold.", "threshold_shift_of_all_cells_V": {"mean": -0.087, "standard_error": 0.07, "cells": 126, "mean_from_the_stack_with_no_layer": 0.182}, "r2SCAN": {"vacuum_step_hafnia_less_silica_eV": -1.243, "slab_gap_eV": 2.55, "highest_filled_state_shares": {"Si": 0.0, "O": 0.92, "Hf": 0.08, "Ti": 0.01, "Yb": 0.0}, "lowest_empty_state_shares": {"Si": 0.01, "O": 0.09, "Hf": 0.03, "Ti": 0.86, "Yb": 0.01}, "threshold_shift_V": -0.536, "largest_force_left_eV_per_angstrom": 0.097, "dopants": {"Ti": {"effective_coordination_number": 4.12, "oxygen_bond_angstrom": 1.855, "share_of_its_oxygens_on_Si": 0.52, "share_of_its_oxygens_on_Hf": 0.3}, "Yb": {"effective_coordination_number": 6.05, "oxygen_bond_angstrom": 2.23, "share_of_its_oxygens_on_Si": 0.45, "share_of_its_oxygens_on_Hf": 0.55}}, "Si_O_Si_bridges": 37, "oxygens_on_one_Si": 22, "O_O_bonds": 0}, "structure_from_the_learned_potentials": {"cell_angstrom": [10.5, 10.5, 29.0], "elements": "Si O O Si O O O O O O O O O O Si O O O O Si O Si O Si O O O Si O O Si O Si Si O O O O O Si O O Si Si Si Si Si O O O O O O Si Si O O O Si Si Si Si O O O O O O Si Si O O O O O Hf O O Hf Hf O O O Hf Hf O Hf O Hf O O Hf O O O O O O O O O O Hf Hf O Hf O Hf Hf Hf O O Hf O O O O O O O O Hf O O O O O O Hf O O Hf O Hf Hf O Hf O Hf Hf Hf O O O O O O O O Ti O Ti Ti O O Ti Yb O O Ti O O O O Yb O Ti", "tags": "01100000110010110111111101010010011001101110101111100110110000110000011012222112121222122211122222122121112111112111221112112121122211112221212211111111111111111111111", "positions_angstrom": [[5.218, 5.362, 8.071], [3.444, 8.647, 15.817], [8.348, 3.862, 9.364], [4.324, 3.213, 6.182], [1.137, 1.319, 5.998], [6.629, 0.207, 6.201], [0.399, 10.289, 8.152], [4.559, 6.758, 7.512], [0.497, 4.417, 9.6], [2.758, 1.407, 12.661], [2.836, 3.386, 5.541], [2.194, 7.564, 6.728], [0.761, 8.123, 10.078], [7.838, 1.337, 8.318], [1.011, 2.922, 9.28], [9.37, 6.229, 10.167], [4.456, 1.588, 6.311], [9.091, 9.449, 9.811], [6.443, 4.366, 11.845], [0.09, 1.084, 15.869], [5.22, 5.226, 9.689], [4.388, 9.866, 9.534], [3.46, 0.407, 10.362], [9.063, 5.162, 14.706], [0.028, 6.51, 5.58], [9.073, 4.308, 13.311], [10.154, 7.907, 7.733], [10.433, 7.077, 11.066], [5.563, 3.87, 5.306], [4.366, 4.037, 7.605], [3.749, 9.99, 16.701], [4.326, 9.26, 6.36], [7.028, 4.199, 6.008], [9.523, 4.962, 9.19], [9.482, 8.001, 11.999], [3.38, 8.829, 8.724], [7.637, 2.713, 6.216], [5.394, 9.169, 10.612], [6.279, 8.014, 12.95], [1.472, 2.885, 6.277], [3.837, 5.16, 11.957], [7.64, 9.933, 11.904], [6.119, 9.373, 12.086], [0.607, 7.782, 6.41], [2.495, 8.219, 14.585], [0.201, 0.11, 6.531], [9.102, 9.501, 11.451], [4.497, 2.837, 10.987], [1.552, 4.898, 17.93], [7.035, 2.214, 13.563], [10.294, 4.669, 15.757], [1.792, 2.91, 7.868], [9.182, 0.542, 6.22], [5.01, 4.404, 11.098], [8.582, 2.235, 9.475], [9.522, 5.233, 7.629], [1.823, 4.227, 13.99], [1.963, 2.516, 10.49], [10.381, 8.952, 8.965], [7.81, 1.194, 6.716], [5.103, 0.162, 6.753], [3.623, 8.076, 7.299], [10.175, 2.015, 9.227], [10.344, 10.407, 11.985], [5.194, 0.178, 8.36], [0.514, 9.245, 5.696], [6.644, 5.122, 7.303], [0.252, 3.848, 5.804], [9.777, 5.136, 6.042], [3.252, 1.809, 11.145], [3.179, 4.096, 16.323], [8.309, 4.967, 5.32], [10.15, 10.125, 16.439], [5.224, 8.487, 21.869], [5.225, 5.768, 21.684], [1.727, 7.023, 23.266], [1.726, 5.769, 21.684], [1.508, 2.428, 19.147], [8.85, 6.222, 19.526], [5.222, 1.767, 23.258], [6.946, 9.688, 20.007], [3.472, 0.474, 23.623], [3.466, 9.933, 20.097], [6.973, 9.605, 22.155], [10.474, 4.36, 22.172], [1.721, 3.242, 21.876], [1.483, 10.283, 13.038], [6.971, 2.915, 23.692], [8.721, 1.768, 23.26], [8.724, 3.246, 21.879], [0.086, 7.188, 19.73], [3.244, 3.456, 18.355], [4.009, 1.712, 18.81], [6.973, 8.169, 23.688], [1.717, 0.519, 21.671], [8.728, 5.774, 21.691], [8.721, 0.52, 21.672], [1.726, 8.49, 21.868], [0.945, 6.974, 16.552], [10.472, 2.914, 23.694], [5.222, 0.517, 21.67], [9.283, 6.79, 14.606], [3.474, 4.357, 22.165], [1.849, 0.457, 19.393], [9.004, 2.107, 18.444], [5.228, 6.005, 19.414], [3.475, 8.171, 23.687], [1.734, 6.15, 19.663], [7.156, 3.363, 18.596], [10.459, 3.52, 18.2], [7.29, 8.163, 15.796], [3.397, 4.543, 20.0], [5.225, 7.021, 23.267], [0.925, 2.236, 16.687], [3.47, 7.032, 19.466], [1.068, 0.968, 14.565], [6.971, 0.473, 23.627], [3.477, 5.726, 23.639], [5.579, 6.768, 17.59], [5.066, 9.731, 17.714], [6.706, 0.259, 15.269], [3.475, 9.606, 22.151], [6.941, 4.659, 20.088], [10.48, 4.557, 20.005], [6.975, 5.726, 23.645], [2.422, 10.316, 17.588], [8.725, 8.492, 21.877], [10.472, 10.259, 19.818], [8.548, 0.43, 19.526], [5.224, 3.242, 21.873], [10.482, 5.727, 23.648], [1.721, 1.767, 23.259], [4.004, 0.701, 15.607], [5.22, 0.321, 19.545], [6.839, 8.272, 17.799], [7.792, 10.303, 17.733], [10.476, 9.608, 22.153], [10.469, 0.473, 23.628], [8.727, 7.024, 23.273], [9.85, 8.112, 16.077], [6.974, 4.36, 22.17], [0.956, 8.806, 14.583], [3.472, 2.915, 23.688], [10.479, 8.17, 23.687], [9.18, 1.783, 15.479], [4.736, 2.904, 14.44], [5.306, 0.084, 12.83], [2.463, 6.567, 14.518], [8.196, 2.029, 11.03], [5.567, 1.215, 14.222], [5.242, 4.22, 18.136], [6.743, 7.026, 14.478], [7.79, 3.246, 12.405], [6.79, 1.723, 19.658], [2.914, 8.86, 13.146], [2.35, 5.53, 12.914], [5.47, 4.432, 15.813], [1.0, 6.229, 11.926], [8.718, 4.686, 18.134], [7.754, 1.116, 16.388], [7.014, 7.144, 19.591], [5.227, 6.288, 14.817], [6.762, 2.638, 16.715], [8.833, 7.57, 17.771], [2.707, 2.438, 14.891], [7.481, 5.166, 15.158], [1.524, 5.378, 15.948]]}, "structure_after_r2SCAN": {"cell_angstrom": [10.5, 10.5, 29.0], "elements": "Si O O Si O O O O O O O O O O Si O O O O Si O Si O Si O O O Si O O Si O Si Si O O O O O Si O O Si Si Si Si Si O O O O O O Si Si O O O Si Si Si Si O O O O O O Si Si O O O O O Hf O O Hf Hf O O O Hf Hf O Hf O Hf O O Hf O O O O O O O O O O Hf Hf O Hf O Hf Hf Hf O O Hf O O O O O O O O Hf O O O O O O Hf O O Hf O Hf Hf O Hf O Hf Hf Hf O O O O O O O O Ti O Ti Ti O O Ti Yb O O Ti O O O O Yb O Ti", "tags": "01100000110010110111111101010010011001101110101111100110110000110000011012222112121222122211122222122121112111112111221112112121122211112221212211111111111111111111111", "positions_angstrom": [[5.218, 5.362, 8.071], [3.201, 8.658, 15.726], [8.337, 3.863, 9.387], [4.324, 3.213, 6.182], [1.137, 1.319, 5.998], [6.629, 0.207, 6.201], [0.399, 10.289, 8.152], [4.559, 6.758, 7.512], [0.479, 4.439, 9.599], [2.699, 1.38, 12.612], [2.836, 3.386, 5.541], [2.194, 7.564, 6.728], [0.733, 8.149, 10.105], [7.838, 1.337, 8.318], [0.993, 2.942, 9.273], [9.309, 6.262, 10.131], [4.456, 1.588, 6.311], [9.026, 9.411, 9.734], [6.365, 4.378, 11.878], [-0.15, 1.052, 15.668], [5.219, 5.211, 9.683], [4.378, 9.862, 9.512], [3.438, 0.402, 10.324], [8.893, 5.051, 14.62], [0.028, 6.51, 5.58], [8.975, 4.161, 13.256], [10.154, 7.907, 7.733], [10.334, 7.119, 11.053], [5.563, 3.87, 5.306], [4.366, 4.037, 7.605], [3.514, 10.036, 16.546], [4.326, 9.26, 6.36], [7.028, 4.199, 6.008], [9.499, 4.973, 9.19], [9.383, 8.054, 11.967], [3.38, 8.829, 8.724], [7.637, 2.713, 6.216], [5.382, 9.094, 10.523], [6.266, 7.974, 12.848], [1.472, 2.885, 6.277], [3.744, 5.137, 11.881], [7.551, 9.961, 11.846], [6.058, 9.33, 12.0], [0.607, 7.782, 6.41], [2.317, 8.212, 14.455], [0.201, 0.11, 6.531], [9.003, 9.536, 11.367], [4.487, 2.812, 10.956], [1.392, 5.0, 17.722], [6.812, 2.162, 13.538], [10.091, 4.594, 15.718], [1.792, 2.91, 7.868], [9.182, 0.542, 6.22], [4.96, 4.391, 11.079], [8.562, 2.234, 9.475], [9.522, 5.233, 7.629], [1.573, 4.258, 13.875], [1.955, 2.543, 10.474], [10.381, 8.952, 8.965], [7.81, 1.194, 6.716], [5.103, 0.162, 6.753], [3.623, 8.076, 7.299], [10.16, 2.027, 9.248], [10.251, 10.461, 11.84], [5.194, 0.178, 8.36], [0.514, 9.245, 5.696], [6.644, 5.122, 7.303], [0.252, 3.848, 5.804], [9.777, 5.136, 6.042], [3.228, 1.797, 11.108], [2.98, 4.105, 16.124], [8.309, 4.967, 5.32], [9.979, 10.083, 16.237], [5.005, 8.648, 21.606], [5.006, 5.929, 21.421], [1.509, 7.183, 23.003], [1.508, 5.93, 21.421], [1.336, 2.586, 18.877], [8.685, 6.336, 19.307], [5.003, 1.928, 22.995], [6.737, 9.829, 19.722], [3.254, 0.635, 23.359], [3.25, 10.133, 19.862], [6.754, 9.766, 21.892], [10.256, 4.521, 21.909], [1.503, 3.403, 21.613], [1.366, 10.266, 12.898], [6.752, 3.075, 23.429], [8.502, 1.928, 22.997], [8.505, 3.406, 21.616], [-0.095, 7.323, 19.536], [3.067, 3.597, 18.152], [3.86, 1.871, 18.524], [6.754, 8.33, 23.425], [1.499, 0.68, 21.408], [8.509, 5.934, 21.427], [8.502, 0.681, 21.408], [1.507, 8.65, 21.605], [0.672, 6.981, 16.33], [10.253, 3.075, 23.43], [5.004, 0.677, 21.407], [9.078, 6.673, 14.445], [3.255, 4.518, 21.902], [1.613, 0.62, 19.172], [8.812, 2.284, 18.263], [5.026, 6.174, 19.173], [3.257, 8.332, 23.424], [1.536, 6.288, 19.418], [6.952, 3.508, 18.358], [10.244, 3.651, 17.915], [7.329, 8.22, 15.642], [3.216, 4.697, 19.772], [5.006, 7.182, 23.004], [0.642, 2.222, 16.487], [3.262, 7.171, 19.247], [0.844, 0.954, 14.37], [6.752, 0.633, 23.364], [3.258, 5.886, 23.376], [5.358, 7.07, 17.431], [4.865, 9.88, 17.516], [6.319, 0.189, 15.122], [3.256, 9.766, 21.888], [6.704, 4.775, 19.846], [10.26, 4.709, 19.74], [6.756, 5.887, 23.382], [2.196, 10.405, 17.42], [8.506, 8.653, 21.614], [10.249, 10.432, 19.587], [8.338, 0.611, 19.286], [5.006, 3.402, 21.61], [10.263, 5.887, 23.385], [1.502, 1.928, 22.996], [3.711, 0.712, 15.398], [5.006, 0.482, 19.304], [6.71, 8.43, 17.685], [7.627, 10.45, 17.489], [10.257, 9.768, 21.89], [10.25, 0.633, 23.365], [8.508, 7.185, 23.01], [9.572, 8.137, 15.872], [6.755, 4.52, 21.907], [0.768, 8.775, 14.37], [3.253, 3.076, 23.425], [10.26, 8.331, 23.423], [8.93, 1.703, 15.226], [4.457, 2.91, 14.218], [5.149, 0.009, 12.662], [2.357, 6.56, 14.41], [8.099, 1.973, 10.998], [5.237, 1.183, 14.04], [5.061, 4.428, 17.86], [6.727, 7.002, 14.376], [7.656, 3.157, 12.38], [6.594, 1.864, 19.417], [2.794, 8.845, 13.033], [2.238, 5.518, 12.817], [5.253, 4.394, 15.564], [0.87, 6.244, 11.906], [8.495, 4.816, 17.903], [7.426, 1.165, 16.1], [6.843, 7.265, 19.405], [5.162, 6.334, 14.718], [6.482, 2.69, 16.522], [8.674, 7.676, 17.639], [2.44, 2.44, 14.738], [7.315, 5.058, 15.054], [1.343, 5.411, 15.781]]}, "run_times": ["melt and quench of 2 cells with the learned potential PET-MAD, 64 runs (167 atoms): 2,597 to 5,814 s each on 4 vCPUs (AMD EPYC, Intel Xeon).", "r²SCAN relaxation in VASP, 128 runs (167 atoms): 1,083 to 16,173 s each on 16 vCPUs (AMD EPYC, Intel Xeon).", "HSE06 single point in VASP, 4 runs (167 atoms): 1,856 to 2,210 s each on 16 vCPUs (AMD EPYC, Intel Xeon)."]}